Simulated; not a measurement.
{"material": "amorphous SiO₂/largely crystalline HfO₂ with an oxide layer of 75% Rb and 25% Mg", "family": "dipole layers between amorphous silica and largely crystalline hafnia", "design": {"dopant": "Rb", "codopant": "Mg", "share": 25}, "added_cations_1e14_per_cm2": {"Mg": 1.81, "Rb": 5.44}, "method": "Learned potentials made this structure. NEP89 quenched the two films, and PET-MAD relaxed them, and then, with every mass set to 25 u, melted the middle of the stack at 5000 K, held it at 3200 K for 4.5 ps, cooled it to 1400 K in 9 ps and then to 100 K, and relaxed it. r²SCAN at 500 eV (PAW, Γ point, dipole correction) then relaxed it for up to 12 steps, towards 0.12 eV/Å. Atoms tagged 0 stayed where the potentials put them, and those tagged 2 moved as one body. The undoped stacks' and crystalline oxides' values were calculated beforehand in the DFT code, with the same PAW files. A threshold shift is the vacuum step of a blank, which is the same stack with a layer of HfO₂, less this stack's.", "check_against_measurements": "This method missed its check: for six elements, differences between mean shifts were 0.32 V off, where 0.25 was allowed and predicting no change gives 0.44. That supports a large change's direction, and not its size. The other quantities are unchecked. No measured shift was compared for Rb.", "limits": "There is no silicon channel, gate metal or fixed charge, and the layer was put at the interface by hand. The potentials have no explicit long-range electrostatics. PET-MAD's energies favour large dipoles more than r²SCAN's do, so it probably exaggerates differences between layers. The slab's free faces can set its gap. The melt's height is fixed by an assumed volume for each oxide, which the added thickness mostly repeats.", "note": "This is one small glass. Its step scatters from glass to glass by 0.6 to 1.2 V, depending on the layer, so only the mean of many is a prediction. A state's shares are as the DFT code divides it among the atoms, and another division would give other shares.", "zero_of_the_shifts": "The blank only adds HfO₂ to HfO₂, which should shift nothing, yet its vacuum step lies 0.26 ± 0.05 V from that of the stack with no layer, for an unknown cause. So the zero of these shifts is unsure by about that much, and those from the blank were mostly more negative than the measured ones.", "threshold_shift_of_all_cells_V": {"mean": -1.719, "standard_error": 0.12, "cells": 122, "mean_from_the_stack_with_no_layer": -1.463}, "r2SCAN": {"vacuum_step_hafnia_less_silica_eV": -0.51, "slab_gap_eV": 3.644, "highest_filled_state_shares": {"O": 0.93, "Si": 0.06, "Hf": 0.0, "Rb": 0.01, "Mg": 0.0}, "lowest_empty_state_shares": {"O": 0.57, "Si": 0.15, "Hf": 0.04, "Rb": 0.19, "Mg": 0.05}, "threshold_shift_V": -0.878, "largest_force_left_eV_per_angstrom": 0.119, "dopants": {"Mg": {"effective_coordination_number": 3.75, "oxygen_bond_angstrom": 1.987, "share_of_its_oxygens_on_Si": 0.5, "share_of_its_oxygens_on_Hf": 0.67}, "Rb": {"effective_coordination_number": 5.27, "oxygen_bond_angstrom": 2.881, "share_of_its_oxygens_on_Si": 0.54, "share_of_its_oxygens_on_Hf": 0.5}}, "Si_O_Si_bridges": 45, "oxygens_on_one_Si": 6, "O_O_bonds": 0}, "structure_from_the_learned_potentials": {"cell_angstrom": [10.5, 10.5, 29.0], "elements": "O O O Si O O Si Si O O O O O O Si O O Si Si O O O Si O O Si Si Si Si O O O Si Si O O O O O O O O O Si O Si O O O O O O Si Si Si O Si O Si O Si O O Si O Si Si O O O O O O O Hf O O O Hf O O O Hf O O O O Hf Hf Hf O Hf Hf Hf O Hf Hf O Hf O Hf Hf O O O Hf Hf O O O O O Hf O O O Hf O O O Hf Hf O Hf O Hf Hf O O O O O O O O O Hf O O O O O O O O Rb O Mg Rb O O Rb O Mg Rb Rb Rb", "tags": "0010101110110011100001100000111101010111100011001100110001111111000011002121222112111212221121211121112122122111121222122221211111122211222212121111111111111", "positions_angstrom": [[1.993, 1.491, 8.817], [4.124, 2.274, 7.42], [5.15, 10.264, 14.552], [9.264, 4.665, 5.896], [9.134, 8.654, 9.789], [5.684, 2.677, 5.389], [4.838, 10.084, 9.496], [2.518, 5.151, 9.96], [8.093, 0.405, 10.32], [8.797, 4.752, 7.451], [7.688, 7.864, 11.797], [1.109, 5.59, 9.254], [2.145, 7.383, 7.88], [10.11, 0.345, 8.573], [5.423, 5.124, 10.103], [10.188, 7.121, 11.878], [2.765, 3.53, 9.865], [0.971, 0.713, 7.81], [4.201, 2.12, 5.815], [4.209, 0.537, 5.452], [8.827, 8.846, 5.906], [7.166, 2.494, 11.626], [8.768, 10.094, 9.102], [0.707, 1.694, 6.527], [6.186, 9.282, 5.885], [2.077, 8.446, 6.648], [9.853, 7.606, 6.216], [4.667, 9.713, 6.273], [5.65, 2.183, 11.168], [5.411, 8.886, 12.353], [9.088, 4.393, 12.252], [6.591, 4.732, 9.026], [0.854, 7.152, 8.845], [8.651, 3.183, 11.387], [7.365, 2.613, 7.52], [3.999, 5.613, 9.437], [4.688, 10.034, 7.862], [3.559, 9.791, 10.309], [2.194, 5.845, 11.459], [1.206, 8.018, 10.182], [5.054, 1.342, 12.536], [10.065, 7.369, 7.842], [2.804, 2.816, 5.242], [7.881, 3.848, 8.437], [5.408, 1.171, 9.935], [8.552, 0.476, 11.868], [1.689, 9.894, 7.252], [1.978, 3.761, 7.518], [1.293, 6.319, 14.533], [5.788, 6.429, 11.018], [3.549, 8.567, 5.972], [7.71, 10.076, 7.909], [5.709, 10.31, 13.062], [1.443, 7.955, 14.444], [2.926, 2.761, 8.387], [8.186, 3.61, 5.223], [1.425, 3.113, 6.133], [6.036, 8.928, 9.86], [9.177, 8.297, 11.376], [9.57, 9.706, 12.123], [6.168, 8.014, 11.184], [9.486, 1.81, 11.987], [7.324, 0.151, 12.913], [1.331, 7.258, 11.632], [9.304, 6.249, 5.479], [7.235, 2.443, 5.897], [7.643, 9.903, 6.298], [7.726, 0.898, 5.607], [8.728, 3.349, 9.737], [2.783, 8.15, 15.413], [0.268, 4.088, 5.563], [0.856, 7.983, 5.664], [8.335, 4.818, 23.725], [9.594, 8.344, 20.127], [1.791, 3.065, 23.349], [9.434, 6.598, 18.13], [8.333, 1.319, 23.72], [0.319, 10.066, 21.963], [9.706, 8.316, 22.25], [3.951, 1.276, 20.047], [9.421, 9.9, 18.013], [0.317, 3.068, 21.961], [0.314, 8.38, 18.508], [5.932, 1.968, 16.175], [9.536, 4.856, 20.183], [3.042, 10.073, 21.765], [1.88, 8.192, 12.82], [1.791, 10.066, 23.351], [1.792, 6.565, 23.344], [7.042, 6.566, 23.352], [0.17, 8.741, 14.928], [3.108, 3.24, 19.674], [4.458, 8.318, 22.247], [3.112, 9.894, 19.558], [3.086, 8.318, 23.717], [8.086, 9.9, 19.569], [8.156, 6.57, 19.707], [7.073, 8.172, 19.524], [7.038, 3.065, 23.349], [1.37, 6.745, 17.777], [5.383, 1.326, 17.917], [0.176, 4.919, 18.39], [0.643, 1.317, 23.777], [3.974, 10.231, 17.701], [3.086, 4.815, 23.715], [9.705, 1.316, 22.249], [8.059, 3.277, 19.663], [5.894, 8.32, 23.777], [5.567, 3.065, 21.959], [4.273, 8.286, 20.049], [9.198, 1.299, 20.008], [3.285, 4.231, 15.47], [2.258, 2.721, 16.516], [3.044, 6.568, 21.761], [1.061, 4.448, 16.63], [5.57, 6.568, 21.962], [4.453, 1.315, 22.249], [0.644, 4.819, 23.774], [6.808, 10.48, 18.229], [8.293, 10.066, 21.766], [7.041, 10.066, 23.349], [9.703, 4.817, 22.25], [8.336, 8.316, 23.722], [2.476, 5.943, 16.178], [0.645, 8.314, 23.775], [3.103, 6.559, 19.476], [10.46, 1.313, 18.218], [3.888, 6.314, 17.632], [9.359, 3.231, 18.116], [1.787, 4.929, 19.596], [3.838, 2.855, 17.832], [8.292, 6.566, 21.767], [0.32, 6.566, 21.955], [5.893, 4.816, 23.774], [6.4, 2.435, 19.197], [7.112, 5.022, 19.225], [4.456, 4.816, 22.245], [5.892, 1.316, 23.775], [3.039, 3.062, 21.762], [3.084, 1.318, 23.725], [4.246, 4.858, 20.133], [8.289, 3.07, 21.765], [1.82, 8.186, 19.802], [5.572, 10.067, 21.956], [1.328, 10.281, 18.61], [5.782, 8.2, 17.179], [0.485, 1.651, 16.373], [4.783, 1.776, 14.685], [5.878, 4.579, 16.898], [1.444, 2.577, 18.685], [5.121, 3.737, 10.972], [8.744, 0.12, 15.394], [2.999, 1.365, 15.249], [3.43, 9.996, 15.749], [8.991, 6.196, 14.232], [1.758, 0.4, 11.652], [1.134, 3.811, 13.276]]}, "structure_after_r2SCAN": {"cell_angstrom": [10.5, 10.5, 29.0], "elements": "O O O Si O O Si Si O O O O O O Si O O Si Si O O O Si O O Si Si Si Si O O O Si Si O O O O O O O O O Si O Si O O O O O O Si Si Si O Si O Si O Si O O Si O Si Si O O O O O O O Hf O O O Hf O O O Hf O O O O Hf Hf Hf O Hf Hf Hf O Hf Hf O Hf O Hf Hf O O O Hf Hf O O O O O Hf O O O Hf O O O Hf Hf O Hf O Hf Hf O O O O O O O O O Hf O O O O O O O O Rb O Mg Rb O O Rb O Mg Rb Rb Rb", "tags": "0010101110110011100001100000111101010111100011001100110001111111000011002121222112111212221121211121112122122111121222122221211111122211222212121111111111111", "positions_angstrom": [[1.993, 1.491, 8.817], [4.124, 2.274, 7.42], [5.226, 10.312, 14.512], [9.264, 4.665, 5.896], [9.125, 8.659, 9.779], [5.684, 2.677, 5.389], [4.845, 10.093, 9.492], [2.524, 5.166, 9.96], [8.105, 0.439, 10.295], [8.797, 4.752, 7.451], [7.707, 7.87, 11.784], [1.112, 5.59, 9.248], [2.145, 7.383, 7.88], [10.11, 0.345, 8.573], [5.425, 5.128, 10.079], [10.217, 7.161, 11.888], [2.77, 3.543, 9.856], [0.971, 0.713, 7.81], [4.201, 2.12, 5.815], [4.209, 0.537, 5.452], [8.827, 8.846, 5.906], [7.152, 2.513, 11.598], [8.77, 10.099, 9.097], [0.707, 1.694, 6.527], [6.186, 9.282, 5.885], [2.077, 8.446, 6.648], [9.853, 7.606, 6.216], [4.667, 9.713, 6.273], [5.653, 2.186, 11.115], [5.435, 8.862, 12.358], [9.006, 4.438, 12.275], [6.588, 4.734, 8.999], [0.854, 7.152, 8.845], [8.625, 3.222, 11.393], [7.365, 2.613, 7.52], [4.001, 5.622, 9.419], [4.688, 10.034, 7.862], [3.574, 9.818, 10.325], [2.211, 5.893, 11.442], [1.201, 8.04, 10.155], [5.069, 1.321, 12.456], [10.065, 7.369, 7.842], [2.804, 2.816, 5.242], [7.881, 3.848, 8.437], [5.418, 1.185, 9.872], [8.573, 0.504, 11.835], [1.689, 9.894, 7.252], [1.978, 3.761, 7.518], [1.329, 6.475, 14.428], [5.799, 6.434, 10.989], [3.549, 8.567, 5.972], [7.71, 10.076, 7.909], [5.738, 10.313, 13.013], [1.515, 8.104, 14.355], [2.926, 2.761, 8.387], [8.186, 3.61, 5.223], [1.425, 3.113, 6.133], [6.044, 8.942, 9.858], [9.192, 8.318, 11.368], [9.594, 9.74, 12.083], [6.185, 8.012, 11.171], [9.474, 1.855, 11.976], [7.343, 0.158, 12.858], [1.354, 7.312, 11.614], [9.304, 6.249, 5.479], [7.235, 2.443, 5.897], [7.643, 9.903, 6.298], [7.726, 0.898, 5.607], [8.73, 3.376, 9.741], [2.89, 8.268, 15.268], [0.268, 4.088, 5.563], [0.856, 7.983, 5.664], [8.537, 4.973, 23.511], [9.792, 8.493, 19.909], [1.993, 3.22, 23.135], [9.601, 6.743, 17.89], [8.535, 1.474, 23.506], [0.522, 10.221, 21.749], [9.908, 8.47, 22.036], [4.176, 1.422, 19.837], [9.625, 10.055, 17.812], [0.52, 3.222, 21.748], [0.512, 8.537, 18.293], [6.146, 2.097, 15.972], [9.742, 5.022, 19.969], [3.245, 10.228, 21.552], [1.931, 8.313, 12.729], [1.994, 10.221, 23.137], [1.994, 6.72, 23.13], [7.245, 6.721, 23.138], [0.291, 8.947, 14.866], [3.331, 3.39, 19.468], [4.66, 8.473, 22.033], [3.308, 10.037, 19.368], [3.288, 8.473, 23.503], [8.288, 10.053, 19.353], [8.342, 6.724, 19.491], [7.275, 8.33, 19.301], [7.241, 3.22, 23.135], [1.551, 6.879, 17.586], [5.596, 1.463, 17.725], [0.359, 5.087, 18.195], [0.845, 1.472, 23.563], [4.187, 10.372, 17.527], [3.288, 4.97, 23.501], [9.908, 1.471, 22.036], [8.269, 3.426, 19.453], [6.097, 8.475, 23.563], [5.77, 3.22, 21.745], [4.467, 8.433, 19.833], [9.407, 1.456, 19.795], [3.444, 4.372, 15.26], [2.446, 2.869, 16.345], [3.246, 6.723, 21.547], [1.249, 4.58, 16.446], [5.772, 6.723, 21.749], [4.655, 1.47, 22.035], [0.847, 4.974, 23.561], [7.029, 10.622, 17.986], [8.496, 10.222, 21.552], [7.243, 10.221, 23.135], [9.906, 4.972, 22.036], [8.538, 8.471, 23.509], [2.652, 6.083, 15.992], [0.847, 8.468, 23.562], [3.303, 6.704, 19.27], [10.671, 1.457, 18.017], [4.079, 6.464, 17.411], [9.575, 3.388, 17.911], [1.998, 5.054, 19.365], [4.063, 3.01, 17.62], [8.494, 6.721, 21.553], [0.522, 6.721, 21.741], [6.096, 4.971, 23.56], [6.623, 2.563, 18.992], [7.321, 5.163, 19.006], [4.659, 4.971, 22.031], [6.094, 1.471, 23.562], [3.241, 3.217, 21.548], [3.287, 1.473, 23.511], [4.449, 5.017, 19.915], [8.492, 3.225, 21.551], [2.013, 8.334, 19.588], [5.774, 10.222, 21.742], [1.546, 10.412, 18.366], [5.997, 8.34, 16.941], [0.65, 1.818, 16.171], [4.921, 1.872, 14.554], [6.077, 4.724, 16.67], [1.685, 2.672, 18.48], [5.116, 3.739, 10.935], [8.801, 0.401, 15.307], [3.131, 1.481, 15.085], [3.524, 10.118, 15.653], [9.046, 6.336, 14.35], [1.832, 0.512, 11.728], [1.035, 3.886, 13.323]]}, "run_times": ["melt and quench of 2 cells with the learned potential PET-MAD, 64 runs (157 atoms): 2,213 to 6,063 s each on 4 vCPUs (AMD EPYC, Intel Xeon).", "r²SCAN relaxation, 122 runs (157 atoms): 121 to 1,077 s each on 16 vCPUs (AMD EPYC, Intel Xeon).", "HSE06 single point, 4 runs (157 atoms): 434 to 821 s each on 16 vCPUs (AMD EPYC, Intel Xeon)."]}